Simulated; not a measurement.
{"formula": "AgCuAl2S4", "space_group": "I-42m", "property": "point defect", "of": {"defect": "S vacancy"}, "method": {"name": "DD-RSH-CAM supercell at one k-point, with the atoms held where r²SCAN left them after a search in PBEsol, and corrected for its size", "program": "VASP 6.6.1, with our DFT code for the band gap and the permittivities, and pydefect 0.10.1 for the correction", "known_error": "Seven anion vacancies' levels were 0.2 eV from measured ones on average."}, "notes": ["Charges from +2 to −2 were calculated, in a supercell of 48 atoms whose images lie 10.1 Å apart. There, at one mean-value k-point, away from Γ, VASP relaxed 13 defect structures with PBEsol, and then, with r²SCAN, the best at each charge that the defect held. A relaxation stops, often at its first step in the second functional, once it is predicted to gain under 4 meV more in the first or 8 meV in the second, and that gain is counted. One that runs out of steps may have up to 50 meV left. The size correction (after Kumagai and Oba) uses a static permittivity of 7.4 to 7.9 by axis.", "Only the nearest neighbours are listed, so longer bonds may be left out.", "The remaining notes are on the crystal's structure and ground state.", "r²SCAN puts Cu's and Ag's filled d levels too high, so such a compound's gap is typically 0.6 to 1.1 eV too narrow, and can close."], "structure": {"cell": {"a": 5.307, "c": 11.192}, "sites": [["Ag", "2a", 0, 0, 0], ["Cu", "2b", 0, 0, 0.5], ["Al", "4d", 0, 0.5, 0.25], ["S", "8i", 0.2329, 0.2329, 0.3651]], "relaxed_in": "r²SCAN", "starting_structure": "a calculated one from the Alexandria database"}, "values": {"host_band_gap_eV": 3.29, "stable_charges": [2, 0, -1, -2], "transition_levels": [{"charges": "+2/0", "above_valence_band_eV": 0.83, "below_conduction_band_eV": 2.46}, {"charges": "0/-1", "above_valence_band_eV": 2.35, "below_conduction_band_eV": 0.94}, {"charges": "-1/-2", "above_valence_band_eV": 2.97, "below_conduction_band_eV": 0.32}]}, "ground_state": {"method": "r²SCAN", "program": "our DFT code", "energy_above_hull_meV_per_atom": 39, "magnetic_order": "none"}, "notes_on_the_results": {"notes": ["VASP then ran DD-RSH-CAM on five of the defect's structures and on the perfect cell, with the atoms held. Those are the states that were stable in r²SCAN or might become so, and the hybrid hasn't tested any other charge. The valence-band top is the perfect cell's highest level, moved by r²SCAN's step from its k-point to the true top, and the gap of 3.3 eV is DD-RSH-CAM's by our DFT code. DD-RSH-CAM's share of exact exchange falls from 100% at short range to 18% at long range, which is the inverse of the crystal's electronic permittivity, and is half way between at 0.4 Å. In our tests DD-RSH-CAM gives Cu₂O its measured gap, but makes those of CuCl, CuBr and CuI 0.5 to 0.8 eV too wide.", "As the Fermi level rises through the gap, the defect's charge goes from +2 to 0, then −1, then −2. (+2/0) lies 0.83 eV above the valence-band top and 2.46 eV below the conduction-band bottom. It takes more than one electron at once (negative U), and there the charge +1 lies 1.25 eV higher. (0/−1) lies 2.35 eV above the valence-band top and 0.94 eV below the conduction-band bottom. (−1/−2) lies 2.97 eV above the valence-band top and 0.32 eV below the conduction-band bottom.", "Counting from the valence-band top, the study from r²SCAN's energies, in HSE06's gap of 2.6 eV, has (+2/0) at 0.35 eV; (0/−1) at 1.74 eV; (−1/−2) at 2.51 eV. That puts (+2/0) 2.23 eV, (0/−1) 0.84 eV and (−1/−2) 0.06 eV below HSE06's conduction-band bottom.", "At a charge of +2, its 2 nearest Al (at first 2.28 Å away) move about 0.9 Å outwards, its nearest Cu (at first 2.31 Å away) moves about 0.65 Å outwards, and its nearest Ag (at first 2.51 Å away) moves about 0.55 Å outwards. At a charge of 0, one Ag atom nearby moves 1.2 Å towards the site, and then has 1 Cu at 2.62 Å, 2 Al at 2.71 Å and 3 S at 2.77 to 3.01 Å. At a charge of −1, with one unpaired electron and 61% of the atoms' spin on two Al, one Cu and one Ag, one Cu atom nearby moves 1.5 Å towards the site, and then has 1 S at 2.25 Å, 1 Ag at 2.44 Å and 2 Al at 2.53 Å. At a charge of −2, one Cu atom nearby moves 1.5 Å towards the site, and then has 1 S at 2.24 Å, 1 Ag at 2.41 Å and 2 Al at 2.47 Å."]}, "run_times": {"this_property": ["Our DFT code, r²SCAN DFPT permittivity and Born charges with their ground state (8 atoms, 5×5×5 k-mesh, further k-points of its own for the field's response): 16 s on 16 vCPUs (AMD EPYC).", "Our DFT code, RPA@r²SCAN dielectric matrix at one q-point with its ground state (8 atoms, 4 k-points, 657 empty bands, 150 eV screening cutoff): 11 s on 16 vCPUs (AMD EPYC).", "Our DFT code, DD-RSH-CAM single point (8 atoms, 75 k-points): 26 s on 16 vCPUs (AMD EPYC).", "Our DFT code, DD-RSH-CAM's screened stand-in single point with band energies (8 atoms, 75 k-points, bands at 2 k-points): 45 s on 16 vCPUs (AMD EPYC).", "Our DFT code, r²SCAN single point (8 atoms, 75 k-points): 5 s on 4 vCPUs (Intel Xeon 6975P-C).", "Our DFT code, HSE06 single point with band energies (8 atoms, 75 k-points, bands at 2 k-points): 33 s on 16 vCPUs (AMD EPYC).", "Our DFT code, r²SCAN single point with band energies (8 atoms, 147 k-points, bands at 4 k-points): 4 s on 4 vCPUs (Intel Xeon 6975P-C).", "Our DFT code, r²SCAN DFPT Γ-point phonons, permittivity and Born charges with their ground state (8 atoms, 5×5×5 k-mesh, further k-points of its own for the field's response): 32 s on 16 vCPUs (AMD EPYC).", "pydefect, finite-size charge corrections, 18 runs: 2 to 4 s each on 4 vCPUs, summing to 42 s.", "Its runs, timed or not, include those on the perfect crystal, and the semilocal search for the defect's structures."]}}